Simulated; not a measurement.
{"formula": "Rb2Pr2PaSe6", "space_group": "C2/m", "property": "band gap", "method": {"name": "HSE06, without phonons or spin–orbit coupling", "program": "our DFT code", "known_error": "We have no test on such magnets, and in our tests on four magnetic dioxides of actinides HSE06 missed the measured gap by 0.3 eV on average."}, "notes": ["Real 4f levels can lie within the gap, and absorb light below it.", "HSE06 with spin–orbit coupling isn't set up here for magnets.", "Spin–orbit coupling, which is left out, splits a partly filled f shell, and may change this gap markedly.", "Coordinates of k are in the reciprocal axes of the conventional cell.", "The remaining notes are on the crystal's structure and ground state.", "Few compounds of Pa have been made, so a missing competing phase is likelier than usual.", "Pr is calculated as trivalent, with its 4f electrons held in the core, so their moment and levels are left out. Its PAW file is pslibrary's, regenerated with an added f projector that was set by agreement with VASP.", "A partly filled 5f shell has several states in r²SCAN, and a calculation can end in one that is up to 0.1 eV per atom above the lowest, with another gap and another ranking of the magnetic orders.", "r²SCAN puts the filled 5f levels of protactinium too high and the empty ones too low, so the real gap may be much wider than r²SCAN's.", "The ground state's values with spin–orbit coupling are our DFT code's without it, plus the changes that VASP finds in r²SCAN, since our DFT code can't add it with our PAW files that hold 4f electrons in the core.", "r²SCAN+rVV10 can choose the wrong magnetic order, or give one to a crystal that really has none."], "caution": "The crystal's structure or ground state is in some doubt; see the notes after the results.", "structure": {"cell": {"a": 7.459, "b": 12.849, "c": 8.41, "beta": 107.5}, "sites": [["Rb", "4g", 0, 0.1701, 0], ["Pr", "4h", 0, 0.3338, 0.5], ["Pa", "2c", 0, 0, 0.5], ["Se", "4i", 0.2525, 0, 0.3011], ["Se", "8j", 0.2284, 0.1612, 0.6993]], "relaxed_in": "r²SCAN+rVV10", "starting_structure": "a calculated one from the Alexandria database"}, "values": {"band_gap_eV": 2.03, "gap_type": "direct", "valence_top_at": "zone-boundary point k = (0, 1, 0)", "conduction_bottom_at": "zone-boundary point k = (0, 1, 0)", "least_direct_gap_eV": 2.03, "band_gap_with_spin_orbit_eV": null}, "ground_state": {"method": "r²SCAN+rVV10", "program": "our DFT code", "energy_above_hull_meV_per_atom": 20, "band_gap_eV": 0.7, "band_gap_with_spin_orbit_eV": 0.6, "magnetic_order_without_4f_moments": "ferromagnetic", "kind_of_order_is_decided_in_this_method": false}, "notes_on_the_results": {"notes": ["Both edges belong to the majority spin.", "The remaining notes are on the crystal's structure and ground state.", "The ground state's moments on protactinium are the spins alone, without the orbital moments that spin–orbit coupling brings. The real moments on protactinium, and their order, may be quite different, or they may vanish.", "The magnetic order is undecided, since the lowest states are too close to rank with confidence."]}, "run_times": {"this_property": ["Our DFT code, HSE06 single point with band energies, 2 runs (11 atoms, 3×3×3 k-mesh, bands at 5 k-points, spin-polarised): 3.3 to 13 min each on 16 vCPUs.", "Our DFT code, PBEsol+U single point, 2 runs (11 atoms, 8 k-points, spin-polarised): 6 to 84 s each on 4 vCPUs (AMD EPYC).", "Our DFT code, PBEsol+U search for the lowest filling of the orbitals (11 atoms, 8 k-points, spin-polarised, light settings): 12 s on 4 vCPUs (AMD EPYC).", "Together these used 4.5 vCPU-hours."]}}